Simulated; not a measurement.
{"formula": "Li2CoMn(PO4)2", "space_group": "P2_1/m", "property": "altermagnetism and spin splitting", "method": {"name": "r²SCAN+U (U = 2.3 eV on Co and 1.7 eV on Mn)", "program": "dft", "known_error": "Its classing of a given order agreed with a second analysis for all 137 antiferromagnets in our tests, so it is as sure as the calculated order and structure."}, "notes": ["The remaining notes are on the crystal's structure and ground state.", "In our tests on oxides, the gap in r²SCAN with a U missed measured ones by 0.5 eV on average, and was about as often too wide as too narrow.", "r²SCAN+U can choose the wrong magnetic order, or give one to a crystal that really has none."], "structure": {"cell": {"a": 4.705, "b": 6.018, "c": 10.335, "beta": 90.03}, "sites": [["Li", "2a", 0, 0, 0], ["Li", "2d", 0.5, 0, 0.5], ["Co", "2e", 0.032, 0.25, 0.2787], ["Mn", "2e", 0.4787, 0.25, 0.7775], ["P", "2e", 0.5927, 0.25, 0.0954], ["P", "2e", 0.9199, 0.25, 0.5876], ["O", "2e", 0.2434, 0.25, 0.5909], ["O", "2e", 0.2684, 0.25, 0.1007], ["O", "2e", 0.7108, 0.25, 0.9563], ["O", "2e", 0.7938, 0.25, 0.4501], ["O", "4f", 0.2123, 0.5461, 0.3409], ["O", "4f", 0.271, 0.547, 0.8351]], "relaxed_in": "r²SCAN+U (U = 2.3 eV on Co and 1.7 eV on Mn)", "starting_structure": "a calculated one from the Materials Project"}, "values": {"is_altermagnet": false, "largest_spin_moment_within_a_sphere_μB": 4.23}, "ground_state": {"method": "r²SCAN+U", "program": "dft", "energy_above_hull_meV_per_atom": 2, "magnetic_order": "antiferromagnetic"}, "notes_on_the_results": {"notes": ["In the calculated order, spins are opposed in all of the Co–Mn pairs at 3.83 Å and in all at 3.89 Å. The real crystal's pattern can be another.", "It isn't an altermagnet, since an inversion takes one spin's atoms to the other's, which makes the two spins' bands the same at every k-point. None of the orders that were searched is one."]}}